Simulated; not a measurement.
{"formula": "Li2Mg2P3O9N", "space_group": "P2_13", "property": "point defect", "of": {"defect": "Cl on O's site", "site": ["O", "12b", 0.0094, 0.8861, 0.2099]}, "method": {"name": "HSE06 supercell at one k-point, with the atoms held where r²SCAN left them after a search in PBEsol, and corrected for its size", "program": "VASP 6.6.1, with our DFT code for the band gap and the permittivities, and pydefect 0.10.1 for the correction"}, "notes": ["Charges from +3 to −1 were calculated, in a supercell of 68 atoms whose images lie 9.1 Å apart. There, at one mean-value k-point, away from Γ, VASP relaxed 17 defect structures with PBEsol, and then, with r²SCAN, the best at each charge that the defect held. A relaxation stops, often at its first step in the second functional, once it is predicted to gain under 4 meV more in the first or 8 meV in the second, and that gain is counted. One that runs out of steps may have up to 50 meV left. The size correction (after Kumagai and Oba) uses a static permittivity of 6.3. Of three sites it is on the one that is lowest at a charge of +1, by 0.13 and 0.60 eV in PBEsol. Its other charges were started only there, and on another site its levels may differ.", "Only the nearest neighbours are listed, so longer bonds may be left out.", "The remaining notes are on the crystal's structure and ground state.", "The gap in r²SCAN is typically 20 to 30% too narrow, by our tests."], "caution": "Some of these results are doubtful; see the notes after them.", "structure": {"cell": {"a": 9.107}, "sites": [["Li", "4a", 0.0583, 0.0583, 0.0583], ["Li", "4a", 0.8345, 0.8345, 0.8345], ["Mg", "4a", 0.4018, 0.4018, 0.4018], ["Mg", "4a", 0.5806, 0.5806, 0.5806], ["P", "12b", 0.092, 0.2665, 0.347], ["O", "12b", -0.005, 0.6342, 0.1019], ["O", "12b", 0.0094, 0.8861, 0.2099], ["O", "12b", 0.0389, 0.7999, 0.8233], ["N", "4a", 0.2025, 0.2025, 0.2025]], "relaxed_in": "r²SCAN", "starting_structure": "a calculated one from the Open Quantum Materials Database"}, "values": {"host_band_gap_eV": 7.46, "stable_charges": [1, -1], "transition_levels": [{"charges": "+1/-1", "above_valence_band_eV": 4.43, "below_conduction_band_eV": 3.02}]}, "ground_state": {"method": "r²SCAN", "program": "our DFT code", "energy_above_hull_meV_per_atom": 1, "magnetic_order": "none"}, "notes_on_the_results": {"notes": ["VASP then ran HSE06 on three of the defect's structures and on the perfect cell, with the atoms held. Those are the states that were stable in r²SCAN or might become so, and the hybrid hasn't tested any other charge. The valence-band top is the perfect cell's highest level, moved by r²SCAN's step from its k-point to the true top, and the gap of 7.5 eV is HSE06's by our DFT code.", "As the Fermi level rises through the gap, the defect's charge goes from +1 to −1. (+1/−1) lies 4.43 eV above the valence-band top and 3.02 eV below the conduction-band bottom. It takes more than one electron at once (negative U), and there the charge 0 lies 0.26 eV higher.", "Counting from the valence-band top, the study from r²SCAN's energies, in the same gap, has (+1/−1) at 4.39 eV.", "At a charge of +1, it has 1 P at 2.03 Å, where O had 1 P at 1.52 Å, and lies 0.4 Å off the site, and one Li atom has moved 1.0 Å away from the defect's site. At a charge of −1, it has 2 Li at 2.30 to 2.50 Å and 1 Mg at 2.39 Å, where O had 1 P at 1.52 Å, 1 Mg at 2.04 Å and 1 Li at 2.14 Å (of which 1 P is now 3.05 Å away), and lies 1.1 Å off the site, and one P atom has moved 1.0 Å away from the defect's site.", "HSE06 often makes so wide a gap too narrow, by a few tenths of an eV or, in the widest, by over 2 eV, so levels may lie further from one edge or both than is given, and one just inside the true gap may be missed."], "on_the_method": {"known_error": "Twenty donors' levels were 0.13 eV from measured ones on average, but the eight deeper than 0.1 eV were 0.3 off and the worst 1.2."}}, "run_times": {"this_property": ["Our DFT code, r²SCAN single point (68 atoms, 3×3×3 k-mesh): 12 s on 16 vCPUs (Intel Xeon).", "Our DFT code, HSE06 single point with band energies (68 atoms, 2×2×2 k-mesh, bands at 1 k-point): 4.1 min on 16 vCPUs (Intel Xeon).", "Our DFT code, r²SCAN single point with band energies (68 atoms, 32 k-points, bands at 4 k-points): 18 s on 16 vCPUs (Intel Xeon).", "Our DFT code, r²SCAN DFPT Γ-point phonons, permittivity and Born charges with their ground state (68 atoms, 3×3×3 k-mesh, further k-points of its own for the field's response): 9.4 min on 16 vCPUs (Intel Xeon).", "pydefect, finite-size charge corrections, 18 runs: 2 to 3 s each on 4 vCPUs (AMD EPYC), summing to 40 s.", "Its runs, timed or not, include those on the perfect crystal, and the semilocal search for the defect's structures."]}}